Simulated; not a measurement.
{"formula": "BaPdGa3", "space_group": "I4mm", "property": "optical response and colour of a metal", "method": {"name": "r²SCAN", "program": "dft", "known_error": "In our tests on 21 metals, its reflectance near 633 nm missed the measured one by 4 percentage points in the median, but by 19 to 28 in copper, TiN and AuAl₂, and in an earlier test by 38 in VN."}, "notes": ["The spectrum is that of independent particles, without local fields or spin–orbit coupling. The free electrons' damping isn't calculated, but taken as 0.1 eV. The transitions between bands are smeared by 0.1 eV, and their lifetimes, which would smooth peaks and dips, are left out.", "A reflectance is a flat surface's at normal incidence, and the colour is that of its mirror reflection in daylight. They and ε are means over polarisations. The film is free-standing and has that mean ε, and the sunlight is AM1.5G. The sphere is far smaller than the wavelength, and a value for a range is a mean over photon energy.", "The lowest plasmon is taken as the first energy at which ε₁ rises through zero with an ε₂ under 2, or under 5 if that zero is sharp. The strongest peak of energy loss can lie far higher. Over 8 eV ε₁ often grazes zero, so the plasmon can be many eV wide, and another zero could have counted. Its energy hasn't been tested against measurement."], "caution": "The crystal's structure or ground state is in some doubt; see the notes after the results.", "structure": {"cell": {"a": 4.491, "c": 10.877}, "sites": [["Ba", "2a", 0, 0, 0], ["Pd", "2a", 0, 0, 0.3665], ["Ga", "2a", 0, 0, 0.61], ["Ga", "4b", 0, 0.5, 0.2505]], "relaxed_in": "r²SCAN", "starting_structure": "a guess, made by putting other elements into a known structure and scaling its cell"}, "values": {"unscreened_plasma_energy_of_free_electrons_eV": 5.26, "least_unscreened_plasma_energy_over_polarisations_eV": 4.31, "polarisation_of_plasmon_and_onset": "across c", "lowest_plasmon_eV": 11.6, "interband_onset_eV": null, "reflectance_percent": {"450 nm": 52, "550 nm": 65, "633 nm": 70, "650 nm": 72}, "permittivity_at_633_nm": {"ε1": -13, "ε2": 14}, "interband_ε2": {"0.5 eV": 33, "0.75 eV": 24, "1 eV": 41, "1.25 eV": 49, "1.5 eV": 36, "2 eV": 13, "3 eV": 6.7, "5 eV": 5.5}, "plasmonic_quality_−ε1/ε2_at_633_nm": 0.97, "colour_CIELAB": {"L*": 84, "a*": -1, "b*": 11, "C*": 11}, "sunlight_absorbed_by_an_opaque_piece_percent": 33, "daylight_through_a_10_nm_film_percent": 32, "width_of_hyperbolic_range_eV": 0.0, "absorption_of_a_small_sphere_in_water_um2_per_um3": {"400 to 700 nm": 24, "700 to 1350 nm": 3.3}, "mean_interband_ε2_from_800_to_2500_nm": 37}, "ground_state": {"method": "r²SCAN", "program": "dft", "energy_above_hull_meV_per_atom": 24, "magnetic_order": "none"}, "notes_on_the_results": {"notes": ["The free electrons' plasma energy is 5.26 eV (5.7 across c and 4.3 along c). The plasmon is given for light polarised across c, where the crystal conducts best. That polarisation's ε₁ first rises through zero at 0.98 eV, but with an ε₂ of 40 that is too damped to count as a plasmon. The lowest zero that is sharp, or has little loss, is the plasmon at 11.60 eV.", "Up to 8 eV, the mean ε₂ of the transitions between bands has local peaks of 51 at 1.3 eV and 9.2 at 3.6 eV. For light polarised across c, the ε₂ of the transitions between bands is already over 1 at 0.3 eV, the lowest energy that is looked at, so no onset is given. A clear window, in which it stays under 1 just above the plasmon, is looked for only where the plasmon lies under 5 eV.", "At 633 nm, depending on the polarisation, it reflects 73% across c and 65% along c, a contrast of 8 points.", "The absorption of a small sphere of it in water has no strong, clear peak between 0.5 and 5 eV, but rises to 95 μm² per μm³ by 5 eV. The sphere's plasmon needs ε₁ near −3.5 and a small ε₂.", "From 2.68 eV to 3.97 eV, ε₁ is negative for one polarisation and positive for another, and that is the widest of several such stretches. But to count as hyperbolic it has to be larger in size than ε₂ in both, and no such range is 0.05 eV wide. Within that stretch it comes nearest at 2.96 eV, where ε is −4.6 + 6.3i across c and 3.7 + 7.2i along c.", "The remaining notes are on the crystal's structure and ground state.", "Another structure of this formula, one built by analogy with a form of SrPdGa₃, in space group Cmcm, lies 18 meV per atom below the crystal."]}, "run_times": {"this_property": ["r²SCAN single point with independent-particle optics (5 atoms, 576 k-points, 77 bands, k·p interpolation between the k-points): 70 s on 4 vCPUs (Intel Xeon)."]}}